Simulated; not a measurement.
{"material": "amorphous Sn₅₇In₂₀Ga₁₄Al₉ oxide", "nominal_atomic_percent": {"Al": 3.23, "Ga": 5.03, "In": 7.18, "O": 64.09, "Sn": 20.47}, "how_its_cells_were_made": "The learned potential PET-MAD-S 1.6 cooled 6 melts of about 103 atoms (starting temperature 3200 to 3900 K) at 70 to 86 K/ps, with its pressure corrected to DFT's, to 45% of their starting temperature, and then to 300 K in a few ps. VASP, in r²SCAN+rVV10 without spin, then relaxed each glass's atoms and volume at 0 K. Springs kept the hot anions from pairing. So fast a quench leaves more disorder than a real glass has, and the composition may really crystallise or unmix.", "cell": "Number 4 of 6. One cell's values scatter about the glass's.", "atoms_in_the_cell": {"Al": 3, "Ga": 5, "In": 8, "O": 66, "Sn": 21}, "structure": {"method": "A learned potential's quench, last relaxed in r²SCAN+rVV10 by our DFT code.", "cubic_cell_side_angstrom": 10.889, "positions_angstrom": {"Al": [[7.94, 9.66, 8.61], [9.86, 8.19, 9.97], [6.87, 9.75, 0.17]], "Ga": [[5.24, 0.93, 9.66], [1.72, 8.39, 10.33], [6.81, 4.07, 9.71], [6.66, 9.95, 5.62], [3.1, 0.2, 3.8]], "In": [[7.89, 7.1, 6.52], [10.1, 2.34, 9.64], [0.35, 7.77, 7.04], [2.7, 2.6, 6.0], [3.73, 9.59, 1.06], [4.55, 7.99, 4.11], [8.32, 8.98, 3.18], [10.48, 10.68, 6.94]], "O": [[3.85, 6.43, 5.43], [6.38, 7.72, 3.12], [3.15, 3.86, 1.58], [3.18, 7.71, 0.34], [7.74, 4.76, 2.37], [1.33, 5.74, 6.12], [6.82, 0.38, 4.38], [4.17, 1.54, 2.92], [0.12, 9.01, 0.24], [2.33, 2.47, 8.03], [10.14, 10.11, 2.83], [8.97, 2.66, 3.44], [3.44, 1.83, 10.33], [0.59, 3.02, 5.53], [0.65, 7.31, 3.52], [8.63, 3.55, 6.09], [4.14, 0.13, 8.27], [2.4, 8.18, 7.13], [5.19, 5.3, 2.05], [6.34, 2.35, 7.02], [4.49, 7.35, 8.34], [9.58, 5.41, 4.47], [2.19, 5.23, 8.77], [6.02, 8.08, 0.26], [0.74, 7.45, 9.12], [7.59, 10.58, 7.06], [10.07, 4.3, 1.42], [9.43, 1.32, 0.72], [5.5, 2.82, 9.46], [9.72, 9.12, 8.25], [9.44, 1.3, 8.01], [1.34, 5.72, 0.74], [5.08, 9.1, 5.9], [8.28, 3.24, 10.35], [6.96, 5.68, 10.7], [2.72, 9.27, 4.66], [0.55, 0.74, 10.1], [9.5, 0.81, 5.37], [4.55, 9.91, 2.98], [6.86, 5.66, 5.48], [4.36, 5.19, 10.25], [6.64, 5.17, 8.2], [10.75, 9.1, 5.57], [5.3, 10.88, 0.55], [8.38, 9.09, 10.33], [3.65, 0.79, 5.54], [2.65, 9.94, 10.19], [7.4, 10.22, 1.81], [1.89, 10.19, 2.14], [3.22, 6.79, 2.88], [9.72, 6.37, 7.02], [6.05, 3.48, 4.5], [6.48, 2.4, 1.92], [1.59, 10.71, 7.44], [8.82, 7.23, 2.09], [10.43, 4.13, 8.32], [7.91, 8.65, 5.16], [6.78, 10.73, 9.53], [4.04, 4.31, 7.21], [0.94, 4.68, 3.24], [9.66, 6.45, 10.29], [0.92, 3.45, 10.38], [1.25, 0.47, 4.45], [7.17, 8.05, 8.2], [3.3, 3.88, 4.4], [0.7, 1.85, 2.24]], "Sn": [[0.85, 9.3, 3.84], [4.73, 3.48, 2.91], [2.3, 5.71, 4.29], [8.44, 2.95, 1.46], [3.37, 9.94, 6.65], [8.07, 1.61, 6.55], [10.69, 1.79, 4.09], [6.87, 6.47, 1.65], [3.51, 3.62, 9.28], [2.3, 0.7, 9.12], [10.31, 5.97, 2.61], [0.36, 5.4, 9.74], [6.01, 6.91, 9.42], [0.11, 0.03, 1.09], [1.15, 3.65, 1.46], [3.42, 5.86, 1.04], [3.18, 6.31, 7.35], [7.92, 4.28, 4.29], [5.95, 0.53, 2.57], [5.91, 4.2, 6.53], [10.43, 4.59, 6.36]]}}, "density": {"method": "The volume that VASP's r²SCAN+rVV10 gave after the learned potential's quench.", "known_error": "It was 4% from the measured density (root mean square) in 45 oxide glasses and dense films.", "g_per_cm3": 6.3}, "thermal_conductivity": {"method": "Calculated by the harmonic theory of Allen and Feldman, in r²SCAN+rVV10 without spin, by our plane-wave PAW DFT code. That relaxed the cell's atoms again at its volume, to 0.003 eV/Å, and found its force constants by perturbation theory, at 500 eV and Γ. They were interpolated to 4×4×4 wavevectors, with the long-ranged forces of the Born charges. A mode's diffusivity sums its couplings to the others by the heat flux, and we gave that sum's delta function a Gaussian's standard deviation of 1.1 meV, which is four spacings of the lower half of the modes. The modes have Bose–Einstein statistics, and the structure is frozen at every temperature. Anharmonicity, the long free paths of sound waves, any electrons' heat and a film's interfaces are left out.", "known_error": "It usually reads low, and it failed its check on films. For about 55 bulk oxide glasses at room temperature, it gave a median 0.8 of the measured value, and 0.65 to 1.1 for eight in ten. About a quarter of those were measured as diffusivities, which we multiplied by our own heat capacities. For 19 oxide and nitride films the median was 0.8 too, but that range was 0.5 to 1.6, and it predicted the changes between one laboratory's films no better than assuming none. In–Zn and In–Ga–Zn oxides read 0.45 to 0.75, and no oxide of Hf or Zr could be checked. Other temperatures are nearly unchecked, and the cold values can be much lower still, as Si₃N₄'s was at 100 K.", "at_300_k_w_per_m_k": 0.789, "along_x_y_and_z_at_300_k_w_per_m_k": [0.793, 0.791, 0.783], "by_temperature_w_per_m_k": {"100 K": 0.414, "150 K": 0.559, "200 K": 0.663, "250 K": 0.736, "300 K": 0.789, "400 K": 0.854, "500 K": 0.89, "600 K": 0.912}}, "dielectric_response": {"method": "Perturbation theory in r²SCAN+rVV10 by our DFT code, on a shifted 2×2×2 mesh, with the ions' part from the harmonic modes at Γ. One soft mode can dominate that part in a cell.", "known_error": "These weren't themselves checked against measurements. In 356 oxide cells both constants were a median 2% above those of a method in VASP, whose static constant erred by about 25% against measured oxides. That one was 1.6 to 1.8 times too high for five of nine films with much La or Zr, and only 0.4 to 0.6 of the four highest measured constants, those of Nb₂O₅, SrTa₂O₆, LaLuO₃ and a bismuth borate.", "electronic_dielectric_constant": 4.15, "static_dielectric_constant": 14.1, "mean_born_charges_e": {"Al": 3.0, "Ga": 3.01, "In": 3.34, "O": -2.06, "Sn": 4.07}}, "run_times": ["r²SCAN+rVV10 relaxation, perturbation theory with a field and Allen–Feldman sums in our DFT code (103 atoms): 680 s on 16 vCPUs (AMD EPYC)."]}